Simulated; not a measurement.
{"formula": "Fe6Ga", "space_group": "R-3m", "property": "optical response and colour of a metal", "method": {"name": "r²SCAN", "program": "dft", "known_error": "In our tests on 21 metals, its reflectance near 633 nm missed the measured one by 4 percentage points in the median, but by 19 to 28 in copper, TiN and AuAl₂, and in an earlier test by 38 in VN."}, "notes": ["The spectrum is that of independent particles, without local fields or spin–orbit coupling. The free electrons' damping isn't calculated, but taken as 0.1 eV. The transitions between bands are smeared by 0.1 eV, and their lifetimes, which would smooth peaks and dips, are left out.", "A reflectance is a flat surface's at normal incidence, and the colour is that of its mirror reflection in daylight. They and ε are means over polarisations. The film is free-standing and has that mean ε, and the sunlight is AM1.5G. The sphere is far smaller than the wavelength, and a value for a range is a mean over photon energy. The dip is the lowest clear local minimum from 390 to 750 nm, and its place is only rough.", "These are the figures of the magnetic order that is given, and can change much with that order. The plasma energy and colour can be far off if the moments are false.", "The lowest plasmon is taken as the first energy at which ε₁ rises through zero with an ε₂ under 2, or under 5 if that zero is sharp. The strongest peak of energy loss can lie far higher. Over 8 eV ε₁ often grazes zero, so the plasmon can be many eV wide, and another zero could have counted. Its energy hasn't been tested against measurement.", "The remaining notes are on the crystal's structure and ground state.", "r²SCAN puts the magnetic metals Cr, Fe and Co too low in energy beside many of their compounds, so one that has been made can seem unstable, most of all where that element is among its competing phases.", "r²SCAN can give a metal moments that are too large, or that the real one lacks, and can choose the wrong order."], "values": {"unscreened_plasma_energy_of_free_electrons_eV": 5.45, "least_unscreened_plasma_energy_over_polarisations_eV": 5.07, "polarisation_of_plasmon_and_onset": "none, as they are those of the mean ε", "lowest_plasmon_eV": 16.36, "interband_onset_eV": null, "reflectance_percent": {"450 nm": 49, "550 nm": 53, "633 nm": 56, "650 nm": 56}, "permittivity_at_633_nm": {"ε1": -3.3, "ε2": 18}, "dip_in_reflectance": {"wavelength_nm": 410, "reflectance_percent": 48}, "interband_ε2": {"0.5 eV": 58, "0.75 eV": 40, "1 eV": 32, "1.25 eV": 25, "1.5 eV": 21, "2 eV": 18, "3 eV": 14, "5 eV": 6.0}, "plasmonic_quality_−ε1/ε2_at_633_nm": 0.18, "colour_CIELAB": {"L*": 78, "a*": 1, "b*": 4, "C*": 4}, "sunlight_absorbed_by_an_opaque_piece_percent": 38, "daylight_through_a_10_nm_film_percent": 26, "width_of_hyperbolic_range_eV": 0.0, "absorption_of_a_small_sphere_in_water_um2_per_um3": {"400 to 700 nm": 16, "700 to 1350 nm": 5.5}, "mean_interband_ε2_from_800_to_2500_nm": 33}, "structure": {"cell": {"a": 4.074, "c": 17.418}, "sites": [["Fe", "6c", 0, 0, 0.1444], ["Fe", "6c", 0, 0, 0.2828], ["Fe", "6c", 0, 0, 0.4275], ["Ga", "3a", 0, 0, 0]], "relaxed_in": "r²SCAN", "starting_structure": "a calculated one from the Alexandria database"}, "ground_state": {"method": "r²SCAN", "program": "dft", "energy_above_hull_meV_per_atom": 5, "magnetic_order": "ferromagnetic"}, "notes_on_the_results": {"notes": ["The free electrons' plasma energy is 5.45 eV (5.6 across c and 5.1 along c). The mean ε₁ first rises through zero at 3.02 eV, but with an ε₂ of 14 that is too damped to count as a plasmon. The lowest zero that is sharp, or has little loss, is the plasmon at 16.36 eV.", "Up to 8 eV, the mean ε₂ of the transitions between bands has a local peak of 5.8 at 7.1 eV. It is already over 1 at 0.3 eV, the lowest energy that is looked at, so no onset is given. A clear window, in which it stays under 1 just above the plasmon, is looked for only where the plasmon lies under 5 eV.", "At 633 nm, depending on the polarisation, it reflects 54% across c and 60% along c, a contrast of 6 points.", "The absorption of a small sphere of it in water has no strong, clear peak between 0.5 and 5 eV, but rises to 87 μm² per μm³ by 5 eV. The sphere's plasmon needs ε₁ near −3.5 and a small ε₂.", "From 2.79 eV to 3.31 eV, ε₁ is negative for one polarisation and positive for another, and that is the widest of several such stretches. But to count as hyperbolic it has to be larger in size than ε₂ in both, and no such range is 0.05 eV wide. Within that stretch it comes nearest at 3.17 eV, where ε is −0.97 + 14i across c and 0.98 + 15i along c."]}, "run_times": {"this_property": ["r²SCAN single point with independent-particle optics (7 atoms, 1,323 k-points, 58 empty bands, spin-polarised): 93 min on 4 vCPUs (Intel Xeon 6975P-C)."]}}